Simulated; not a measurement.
{"formula": "La2Pd2Pt5Sb", "space_group": "P4/mbm", "property": "Mössbauer parameters", "of": {"nucleus": "121Sb"}, "method": {"name": "r²SCAN", "program": "dft", "known_error": "In our tests its isomer shifts missed 16 measured ones by 0.5 mm/s on average, and its quadrupole couplings missed 83 measured ones of various elements, three of them Sb's, by 10% in the median."}, "notes": ["The parameters are for atoms at rest. Velocities are for the γ ray of 37.13 keV. The coupling is eQVzz, for the ground level's tabulated quadrupole moment Q of −543 mb (Stone, IAEA, INDC(NDS)-0833, 2021).", "The isomer shift is against InSb, from the density at the nucleus by a straight line that is fitted to the measured shifts of 16 sites. In our tests that line put InSb itself at +0.47 mm/s, and not at zero. How well it ranks similar crystals hasn't been tested.", "Spin–orbit coupling is left out, which can move the gradients at and beside Pt and Sb. In our tests it moved some heavy elements' by next to nothing, and Bi's in Bi₂Se₃ by over half."], "structure": {"cell": {"a": 9.677, "c": 4.098}, "sites": [["La", "4g", 0.1716, 0.6716, 0], ["Pd", "4g", 0.3718, 0.8718, 0], ["Pt", "2c", 0, 0.5, 0.5], ["Pt", "8j", 0.0579, 0.206, 0.5], ["Sb", "2a", 0, 0, 0]], "relaxed_in": "r²SCAN", "starting_structure": "a calculated one from the Alexandria database"}, "values": {"sites": {"Sb": {"isomer_shift_mm_per_s": 0.92, "quadrupole_coupling_mm_per_s": -5.71, "Vzz_1e21_V_per_m2": 13.0, "asymmetry": 0, "Vzz_axis": "along c"}}}, "ground_state": {"method": "r²SCAN", "program": "dft", "energy_above_hull_meV_per_atom": 64, "magnetic_order": "none"}, "notes_on_the_results": {"notes": ["By Löwdin's projections, Sb's valence shell holds 1.63 s and 3.44 p electrons, of which the p orbital along the axis of Vzz holds 1.09 electrons, and the two across it 1.18 each on average. These counts move charge from anions to cations, so they compare only between sites with like neighbours, and to about 0.03 electron. In our tests an imbalance of under 0.2 electron followed the gradient poorly. In a few test crystals an s electron was worth about −19 mm/s of shift, and a p electron +1."]}, "run_times": {"this_property": ["r²SCAN single point with electric field gradients, 2 runs (20 atoms): 18 s (224 k-points) and 32 s (500 k-points) on 16 vCPUs (Intel Xeon).", "r²SCAN single point (20 atoms, 224 k-points): 25 s on 16 vCPUs (Intel Xeon).", "Together these used 20 vCPU-minutes."]}}